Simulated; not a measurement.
{"formula": "HgF2", "space_group": "Fm-3m", "property": "effective masses", "method": {"name": "r²SCAN without spin–orbit coupling or phonons, as the bare bands' conductivity masses, averaged over each edge's carriers at 300 K", "program": "The DFT code and BoltzTraP2 26.3.1", "known_error": "We have no test on bands as narrow as its holes', whose masses depend strongly on the functional, and whose real carriers often hop as small polarons, while in our tests the electrons' masses of 12 semiconductors were 8% off HSE06's."}, "notes": ["The distance to the next band is the least at one k-point, among the states within 0.1 eV of the edge.", "Spin–orbit coupling on its heavy atoms can change the masses markedly.", "Spin–orbit coupling splits a degenerate valence top, and in our tests on nine cubic crystals made the holes' density-of-states mass 1.8 times lighter.", "The remaining notes are on the crystal's structure and ground state.", "The gap of a halide in r²SCAN is typically 25 to 35% too narrow, by our tests.", "With spin–orbit coupling a gap in r²SCAN is usually too narrow, so it needn't be nearer the real one than the gap without."], "structure": {"cell": {"a": 5.547}, "sites": [["Hg", "4a", 0, 0, 0], ["F", "8c", 0.25, 0.25, 0.25]], "relaxed_in": "r²SCAN", "starting_structure": "a measured one from the Crystallography Open Database"}, "values": {"electron_mass_mₑ": 0.32, "electron_density_of_states_mass_mₑ": 0.32, "effective_density_of_conduction_states_at_300_K_per_cm3": 4.5e+18, "conduction_bottom_at": "Γ", "distance_to_the_next_conduction_band_eV": "over 5", "hole_mass_mₑ": 3.9, "hole_density_of_states_mass_mₑ": 10, "effective_density_of_valence_states_at_300_K_per_cm3": 8.4e+20, "valence_top_at": "Γ", "distance_to_the_next_valence_band_eV": 0.0}, "ground_state": {"method": "r²SCAN", "program": "dft", "energy_above_hull_meV_per_atom": 0, "magnetic_order": "none"}, "notes_on_the_results": {"notes": ["Electrons, whose edge lies at Γ: 0.32 mₑ in all directions. Their density-of-states mass, with all bands and valleys, is 0.32 mₑ. At the edge's own wavevector, the next band lies 11.19 eV higher. Among the states within 0.1 eV of the edge, that vertical distance falls to about 10.89 eV.", "Three bands meet at the valence top."]}, "run_times": {"this_property": ["r²SCAN single point with band energies, 6 runs (3 atoms, 6×6×6 k-mesh): from 4 s (bands at 56 k-points) to 5 s (bands at 320 k-points) on 4 vCPUs (AMD EPYC), summing to 25 s.", "BoltzTraP2, band interpolation and Boltzmann transport (3 atoms, 4 bands, 493 irreducible k-points): 70 s on 4 vCPUs (Intel Xeon).", "Together these used 6.3 vCPU-minutes."]}}